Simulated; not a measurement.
{"title": "SiHCl₃(g) → SiHCl₂* + Cl*, at the two atoms of one dimer (bare Ge and bare Sn) on otherwise H-covered Ge(001)-2×1", "sort": "dissociative adsorption", "process": "epitaxy on Ge from the vapour, or its doping, pretreatment or contamination", "equation": "SiHCl₃(g) → SiHCl₂* + Cl*", "surface": "H-covered Ge(001)-2×1: rows of dimers, eight to a cell. Each dangling bond bears H, except at the reacting site. The site is the two atoms of one dimer (Ge and Sn), which are bare. What it costs to uncover a site isn't counted. In the equation, * marks a group on the surface.", "molecules": ["trichlorosilane"], "series": [{"series": "dissociative adsorption, as the site's atoms change (reaction: SiHCl₃(g) → SiHCl₂* + Cl*; crystal: Ge; face: (001)-2×1; cover of the other sites: H; site: the two atoms of one dimer)", "what_changes": "the site's atoms", "here": "at the two atoms of one dimer (bare Ge and bare Sn)"}, {"series": "dissociative adsorption, as the reaction changes (crystal: Ge; face: (001)-2×1; cover of the other sites: H; at the two atoms of one dimer (bare Ge and bare Sn))", "what_changes": "the reaction", "here": "SiHCl₃(g) → SiHCl₂* + Cl*"}, {"series": "dissociative adsorption, as the site changes (reaction: SiHCl₃(g) → SiHCl₂* + Cl*; crystal: Ge; face: (001)-2×1; cover of the other sites: H; site's atoms: Ge and Sn)", "what_changes": "the site", "here": "at the two atoms of one dimer (bare Ge and bare Sn)"}], "method": {"slab": "The slab has 7 atomic layers, and was built at the bulk's r²SCAN+rVV10 lattice constants. Its lowest two layers are held, as is the underside's ending of H. The top's reconstruction and cover were chosen, and weren't tested against others. For this record DFT relaxed all but the 64 held atoms of the slab's 158 (SnGe₁₁₁H₄₆), in a periodic cell of 16.00 by 16.00 Å at 90° (2.56 nm²) that is 27.5 Å high.", "dft": "Plane-wave PAW DFT in our DFT code, with a cutoff of 510 eV (around which the plane waves fade out), the single k-point (0.25, 0.25), Gaussian smearing of 0.02 eV and a dipole correction. Each gas is one molecule in a box, at the same cutoff. Structures were converged on r²SCAN+rVV10's own forces, to 0.03 eV/Å unless a doubt says otherwise, by our optimiser, in which a learned potential only chooses the next point. Each energy is then a single point with a search for lower electronic states, magnetic ones included. The values in HSE06-D3(BJ), rev-vdW-DF2 and RPBE are such single points on r²SCAN+rVV10's structures, and not those methods' own minima or saddles. RPBE has no dispersion term, so can put a state that dispersion binds, as it does a large adsorbed molecule, far too high.", "search": "Paths were searched with the potential PET-MAD (PET-MAD-S 1.6, learned from r²SCAN without spin), with D3(BJ) added. From 2 choices of reacting atoms it relaxed 151 poses with the bonds half made, tried to climb from 22 of them to saddles, and drove the bonds from 10 other starts, and found 10 paths, repeats included. The choices were of these sorts: SiHCl₂ goes to the Ge atom and Cl to the Sn atom; SiHCl₂ goes to the Sn atom and Cl to the Ge atom. 3 of the lowest paths were then tried in DFT. The record gives one that runs downhill from the gas if there is one, and otherwise the lowest, preferring those without side reactions. Each saddle has a negative curvature in DFT, and was followed down on both sides. A lower path, or another reaction altogether, may exist. Any barrier between the gas and the path's start wasn't searched for in DFT.", "clusters": "A value “on a cluster” is the slab's in HSE06-D3(BJ), plus the named method's less HSE06-D3(BJ)'s on H13Cl3Ge8SiSn, which is cut from each structure around the reacting atoms, with H on its 12 cut bonds. A gas is its own cluster. Those runs are our DFT code's, all-electron and scalar-relativistic, with the functionals in x2c-TZVPPall with added diffuse functions, and with no counterpoise correction. Whatever the cluster leaves out, such as most of a molecule's binding by dispersion, stays the hybrid's. As a test of the cut, the change from r²SCAN+rVV10 to HSE06-D3(BJ) in the barrier differs by 0.05 eV between cluster and slab, or 9% of that value.", "zero_point_terms": "They are harmonic, from the vibrations of 11 atoms at and around the reacting bonds, with all the others held. Each is for r²SCAN+rVV10's own states, and needn't suit a method whose value is between others.", "warnings": "The optimiser's points go through the program's interface for dynamics, which can warn of a trajectory's energy whenever the search jumps to an unrelated structure. A real change of electronic state at a given structure shows against its single point, and is then listed as a doubt."}, "known_errors": ["This sort of step missed our check against measurements. Against 3 measured activation energies of hydrides' and HCl's sticking on Si(001) and Ge(001), with zero-point terms added and the lowest of our mechanisms for each, r²SCAN+rVV10 was off by 0.33 eV on average (98% of their mean size), and too low in each. On the same structures the error was 0.26 eV (77%) in HSE06-D3(BJ), 0.21 eV (62%) in rev-vdW-DF2, 0.19 eV (57%) in RPBE. An apparent activation energy of sticking is only a rough measure of the saddle's energy from the gas.", "In 94 random steps of this kind, a second search with two to four times the tries found a path more than 0.1 eV lower, or one with no barrier, in 6, where barriers averaged 1.0 eV. Six slower ones hadn't ended, and neither search can find a mechanism that wasn't among its routes.", "On our structures, mostly of non-metals, VASP's single points repeated 133 of r²SCAN+rVV10's barriers to 0.008 eV on average (1% of their mean size), and 159 reaction energies to 0.012 eV (1%). A finer k-mesh moved such values by under 0.01 eV on average (under 1%), and by 0.17 eV at most.", "Energies are electronic ones, extrapolated to no smearing, with no zero-point, thermal or entropy terms and no spin–orbit coupling. They hold for this slab and coverage, and the slab's size wasn't varied for this case."], "reacting_bonds": {"site_and_mechanism": "SiHCl₂ goes to the Ge atom and Cl to the Sn atom", "bonds_to_form": ["Si159–Ge11", "Cl160–Sn12"], "bonds_to_break": ["Si159–Cl160"]}, "outcome": "One saddle was found on the path.", "values": [{"quantity": "barrier", "definition": "The energy of the saddle less that of the adsorbed complex. The path itself starts 0.06 eV above the latter, and no barrier between those two was calculated.", "eV": {"r²SCAN+rVV10": 0.56, "HSE06-D3(BJ)": 0.63, "rev-vdW-DF2": 0.68, "RPBE": 0.59, "ωB97M-V on a cluster": 0.73}, "agreement": "The slab's 3 methods with dispersion span 0.12 eV, or 21% of r²SCAN+rVV10's value.", "zero_point_term_to_add_eV": {"r²SCAN+rVV10": -0.02}}, {"quantity": "saddle's energy from the gas", "definition": "The energy of the saddle less that of the reactants apart. It's negative where the saddle lies below the gas's level.", "eV": {"r²SCAN+rVV10": 0.13, "HSE06-D3(BJ)": 0.01, "rev-vdW-DF2": 0.28, "RPBE": 0.85, "ωB97M-V on a cluster": 0.13}, "agreement": "The slab's 3 methods with dispersion agree on the sign, and span 0.27 eV, or 208% of r²SCAN+rVV10's value. RPBE, without dispersion, has the same sign as r²SCAN+rVV10.", "zero_point_term_to_add_eV": {"r²SCAN+rVV10": -0.01}}, {"quantity": "reverse barrier", "definition": "The energy of the saddle less that of the path's end.", "eV": {"r²SCAN+rVV10": 1.62, "HSE06-D3(BJ)": 1.71, "rev-vdW-DF2": 1.41, "RPBE": 1.31, "ωB97M-V on a cluster": 1.77}, "agreement": "The slab's 3 methods with dispersion span 0.30 eV, or 19% of r²SCAN+rVV10's value.", "zero_point_term_to_add_eV": {"r²SCAN+rVV10": -0.02}}, {"quantity": "largest rise", "definition": "Each method's own largest rise from one state to a later one, between the reactants and the products, among the states that it calculated. In r²SCAN+rVV10 it's from the adsorbed complex to the saddle.", "eV": {"r²SCAN+rVV10": 0.56, "HSE06-D3(BJ)": 0.63, "rev-vdW-DF2": 0.68, "RPBE": 0.85, "ωB97M-V on a cluster": 0.73}, "agreement": "The slab's 3 methods with dispersion span 0.12 eV, or 21% of r²SCAN+rVV10's value.", "zero_point_term_to_add_eV": {"r²SCAN+rVV10": -0.02}}, {"quantity": "adsorption energy", "definition": "The energy of the adsorbed complex less that of the reactants apart. It's negative where the gas binds, before it reacts. Only places near the reacting sites were searched.", "eV": {"r²SCAN+rVV10": -0.44, "HSE06-D3(BJ)": -0.62, "rev-vdW-DF2": -0.4, "RPBE": 0.26, "ωB97M-V on a cluster": -0.6}, "agreement": "The slab's 3 methods with dispersion agree on the sign, and span 0.22 eV, or 50% of r²SCAN+rVV10's value. RPBE, without dispersion, has the opposite sign to r²SCAN+rVV10.", "zero_point_term_to_add_eV": {"r²SCAN+rVV10": 0.01}}, {"quantity": "reaction energy", "definition": "The energy of the path's end less that of the reactants apart. It's negative where the step releases energy. The product is the minimum in which this path ends, and may not be the lowest.", "eV": {"r²SCAN+rVV10": -1.5, "HSE06-D3(BJ)": -1.7, "rev-vdW-DF2": -1.13, "RPBE": -0.46, "ωB97M-V on a cluster": -1.64}, "agreement": "The slab's 3 methods with dispersion agree on the sign, and span 0.57 eV, or 38% of r²SCAN+rVV10's value. RPBE, without dispersion, has the same sign as r²SCAN+rVV10.", "zero_point_term_to_add_eV": {"r²SCAN+rVV10": 0.01}}, {"quantity": "reaction energy to the lowest product found", "definition": "The same equation's energy, to the lowest product of a separate search over sites and conformers, which a learned potential proposed and DFT relaxed. No path to that product was calculated. This case's series take this value. Its route or site, before it relaxed: SiHCl₂ goes to the Ge atom and Cl to the Sn atom. In it Ge11 is bonded to Si159, Ge27, Ge23 and Sn12; Sn12 is bonded to Cl160, Ge28, Ge24 and Ge11; Si159 is bonded to H163, Cl162, Cl161 and Ge11; Cl160 is bonded to Sn12.", "eV": {"r²SCAN+rVV10": -1.58, "HSE06-D3(BJ)": -1.8, "rev-vdW-DF2": -1.22, "RPBE": -0.49}, "agreement": "The slab's 3 methods with dispersion agree on the sign, and span 0.58 eV, or 37% of r²SCAN+rVV10's value. RPBE, without dispersion, has the same sign as r²SCAN+rVV10."}], "rate_constants": {"about": "log₁₀ of rates in s⁻¹ over one saddle at one site, by harmonic transition-state theory. Each takes its method's energies, and r²SCAN+rVV10's quantum vibrations of the atoms that the zero-point terms cover, with those under 50 cm⁻¹ raised to that. The spread is that of the methods with dispersion. It isn't the whole error, since tunnelling, other paths, anharmonic motion and the other atoms' entropy are left out. None is given where a barrier is too low for the theory, or from a molecule that the method binds by under 3kT. They haven't been checked against measurements, and aren't rates of growth or etching.", "tables": [{"of": "From the gas over the saddle. It's for a free site and an ideal gas at 1 Torr, and holds while adsorbed molecules mostly desorb again. None is given where they would mostly fill the site.", "rates": [{"celsius": 300, "log10_per_second": {"r²SCAN+rVV10": -0.9, "HSE06-D3(BJ)": 0.1, "rev-vdW-DF2": -2.2, "RPBE": -7.3, "ωB97M-V on a cluster": -1.0}, "spread_in_decades": 2.3}, {"celsius": 400, "log10_per_second": {"r²SCAN+rVV10": -0.6, "HSE06-D3(BJ)": 0.2, "rev-vdW-DF2": -1.8, "RPBE": -6.0, "ωB97M-V on a cluster": -0.7}, "spread_in_decades": 2.0}, {"celsius": 500, "log10_per_second": {"r²SCAN+rVV10": -0.4, "HSE06-D3(BJ)": 0.4, "rev-vdW-DF2": -1.4, "RPBE": -5.1, "ωB97M-V on a cluster": -0.5}, "spread_in_decades": 1.8}]}, {"of": "From the adsorbed complex over the saddle. The molecule can desorb instead, so this doesn't rank gases by how readily they react.", "rates": [{"celsius": 300, "log10_per_second": {"r²SCAN+rVV10": 6.6, "HSE06-D3(BJ)": 6.1, "rev-vdW-DF2": 5.6, "RPBE": null, "ωB97M-V on a cluster": 5.2}, "spread_in_decades": 1.4}, {"celsius": 400, "log10_per_second": {"r²SCAN+rVV10": 7.4, "HSE06-D3(BJ)": 6.9, "rev-vdW-DF2": 6.5, "RPBE": null, "ωB97M-V on a cluster": 6.1}, "spread_in_decades": 1.3}, {"celsius": 500, "log10_per_second": {"r²SCAN+rVV10": 7.9, "HSE06-D3(BJ)": 7.5, "rev-vdW-DF2": 7.1, "RPBE": null, "ωB97M-V on a cluster": 6.8}, "spread_in_decades": 1.1}]}, {"of": "Backwards from the path's end over the saddle.", "rates": [{"celsius": 300, "log10_per_second": {"r²SCAN+rVV10": -2.0, "HSE06-D3(BJ)": -2.8, "rev-vdW-DF2": -0.2, "RPBE": 0.7, "ωB97M-V on a cluster": -3.4}, "spread_in_decades": 3.2}, {"celsius": 400, "log10_per_second": {"r²SCAN+rVV10": 0.1, "HSE06-D3(BJ)": -0.5, "rev-vdW-DF2": 1.7, "RPBE": 2.4, "ωB97M-V on a cluster": -1.0}, "spread_in_decades": 2.7}, {"celsius": 500, "log10_per_second": {"r²SCAN+rVV10": 1.7, "HSE06-D3(BJ)": 1.1, "rev-vdW-DF2": 3.0, "RPBE": 3.7, "ωB97M-V on a cluster": 0.7}, "spread_in_decades": 2.3}]}]}, "states": {"about": "All of these are r²SCAN+rVV10's, unless a key names another method. An atom's number is its place in the cell, and a bonded neighbour is any atom within about 1.3 times the sum of the covalent radii, which at a saddle can be a mere contact. Energies count from the surface before the step, with any arriving gas far away. An imaginary wavenumber is from DFT's curvature along a direction that the optimiser's model gave, so its size is a lower limit. Stiff vibrations are the harmonic ones above 1300 cm⁻¹, of the atoms around the reacting bonds alone. Bader's charges are left out where their basins were doubtful, and on a slab with covalent bonds between like atoms, where their signs can mislead. Löwdin's are on another scale, and are too positive by the electrons that their orbitals miss, as their mean shows. A slab's gap and edges are those of the whole thin slab at its k-points, surface states and underside included, so they aren't the material's own. Those points omit Γ, so they can overstate even the slab's gap, and serve only to compare states. Where a molecule has no bound empty level, its LUMO is a state of its box. The dipole is the whole cell's, and is positive where its positive end is on top.", "in_order": [{"state": "the surface before the step", "is": "a minimum", "bonded_neighbours_Å": {"Ge11": "Ge23 2.43, Ge27 2.43, Sn12 2.73", "Sn12": "Ge28 2.71, Ge24 2.71, Ge11 2.73"}, "loewdin_charges_e": {"Ge11": 0.16, "Sn12": 0.08, "mean of all atoms": 0.03}, "gap_eV": {"r²SCAN+rVV10": 1.05, "HSE06-D3(BJ)": 1.43}, "band_edges_from_the_vacuum_eV": {"r²SCAN+rVV10": {"highest_filled": -5.06, "lowest_empty": -4.02}, "HSE06-D3(BJ)": {"highest_filled": -5.22, "lowest_empty": -3.79}}, "dipole_e_Å": 0.17}, {"state": "the arriving gas", "is": "a molecule of SiHCl₃", "lengths_Å": {"Si159–Cl160": 2.03}, "stiff_vibrations_per_cm": [2303], "bonded_neighbours_Å": {"Si159": "H163 1.47, Cl162 2.03, Cl160 2.03, Cl161 2.03", "Cl160": "Si159 2.03"}, "loewdin_charges_e": {"Si159": 1.09, "Cl160": -0.22, "mean of all atoms": 0.07}, "homo_lumo_gap_eV": {"r²SCAN+rVV10": 7.45, "HSE06-D3(BJ)": 8.21}}, {"state": "the adsorbed complex", "is": "a minimum off the path, the lowest that was found with the gas whole, which may lie at another site", "energy_eV": -0.44, "lengths_Å": {"Si159–Cl160": 2.03, "Cl161–Ge11": 3.19, "Cl161–Ge23": 3.77}, "stiff_vibrations_per_cm": [2285], "bonded_neighbours_Å": {"Ge11": "Ge23 2.44, Ge27 2.44, Sn12 2.74", "Ge23": "Ge11 2.44, Ge7 2.45, Ge39 2.47, Ge38 2.47", "Si159": "H163 1.47, Cl162 2.02, Cl160 2.03, Cl161 2.05", "Cl160": "Si159 2.03", "Cl161": "Si159 2.05"}, "loewdin_charges_e": {"Ge11": 0.15, "Ge23": -0.01, "Si159": 1.06, "Cl160": -0.2, "Cl161": -0.18, "mean of all atoms": 0.03}, "gap_eV": {"r²SCAN+rVV10": 1.18, "HSE06-D3(BJ)": 1.57}, "dipole_e_Å": 0.21}, {"state": "the path's start", "is": "a minimum", "energy_eV": -0.37, "lengths_Å": {"Si159–Ge11": 4.13, "Cl160–Sn12": 3.05, "Si159–Cl160": 2.07}}, {"state": "the saddle", "is": "a saddle", "energy_eV": 0.13, "lengths_Å": {"Si159–Ge11": 2.73, "Cl160–Sn12": 2.72, "Si159–Cl160": 2.21}, "angles_deg": {"Cl160–Si159–Ge11": 87, "Si159–Cl160–Sn12": 102}, "imaginary_wavenumber_per_cm": 44, "stiff_vibrations_per_cm": [2219], "bonded_neighbours_Å": {"Ge11": "Ge27 2.48, Ge23 2.48, Sn12 2.64, Si159 2.73", "Sn12": "Ge28 2.60, Ge24 2.60, Ge11 2.64, Cl160 2.72", "Si159": "H163 1.47, Cl162 2.07, Cl161 2.11, Cl160 2.21, Ge11 2.73", "Cl160": "Si159 2.21, Sn12 2.72"}, "loewdin_charges_e": {"Ge11": -0.17, "Sn12": 0.46, "Si159": 0.93, "Cl160": -0.17, "mean of all atoms": 0.03}, "gap_eV": {"r²SCAN+rVV10": 1.73, "HSE06-D3(BJ)": 2.11}, "dipole_e_Å": -0.34}, {"state": "the path's end", "is": "a minimum", "energy_eV": -1.5, "lengths_Å": {"Si159–Ge11": 2.37, "Cl160–Sn12": 2.37, "Si159–Cl160": 4.77}, "stiff_vibrations_per_cm": [2226], "bonded_neighbours_Å": {"Ge11": "Si159 2.37, Ge27 2.45, Ge23 2.46, Sn12 2.69", "Sn12": "Cl160 2.37, Ge24 2.61, Ge28 2.61, Ge11 2.69", "Si159": "H163 1.48, Cl161 2.04, Cl162 2.06, Ge11 2.37", "Cl160": "Sn12 2.37"}, "loewdin_charges_e": {"Ge11": -0.14, "Sn12": 0.56, "Si159": 0.82, "Cl160": -0.34, "mean of all atoms": 0.03}, "gap_eV": {"r²SCAN+rVV10": 1.77, "HSE06-D3(BJ)": 2.16}, "dipole_e_Å": -0.17}]}, "structures": {"about": "Positions in Å of the reacting groups and the atoms that hold them, with the vacuum along +z. The slab is periodic in its plane, so two bonded atoms may be printed a cell apart. The minima and saddles are r²SCAN+rVV10's.", "the path's start": "Ge11 8.25 7.99 15.81; Sn12 10.90 8.00 15.21; Ge23 8.11 6.11 14.14; Ge24 11.92 5.90 14.05; Ge27 8.11 9.90 14.15; Ge28 11.93 10.11 14.07; Si159 10.74 8.19 19.11; Cl160 12.37 7.91 17.88; Cl161 11.38 8.01 21.02; Cl162 10.01 10.05 18.78; H163 9.74 7.17 18.80", "the saddle": "Ge11 8.42 8.00 15.60; Sn12 11.03 8.00 15.20; Ge23 8.08 6.04 14.12; Ge24 11.95 5.85 14.07; Ge27 8.08 9.96 14.13; Ge28 11.94 10.15 14.06; Si159 8.75 7.78 18.30; Cl160 10.91 8.04 17.92; Cl161 9.13 7.54 20.36; Cl162 7.58 9.48 18.45; H163 8.21 6.43 18.07", "the path's end": "Ge11 8.59 8.01 15.40; Sn12 11.27 8.00 15.45; Ge23 8.09 5.99 14.09; Ge24 11.92 5.89 14.05; Ge27 8.12 10.02 14.07; Ge28 11.93 10.11 14.06; Si159 7.49 8.23 17.49; Cl160 12.25 7.95 17.60; Cl161 8.81 8.79 18.95; Cl162 6.08 9.72 17.31; H163 6.78 7.02 17.95"}, "run_times": ["relaxations with the learned potential PET-MAD and D3(BJ) (158 atoms): 48 s on 8 vCPUs (AMD EPYC).", "r²SCAN+rVV10 relaxation in our DFT code, with the learned potential PET-MAD choosing the steps, 9 runs (158 to 163 atoms): 99 to 1,046 s each on 16 vCPUs (AMD EPYC, Intel Xeon).", "r²SCAN+rVV10 single point in our DFT code, with a search for lower electronic states, 12 runs (158 to 163 atoms): 179 to 638 s each on 16 vCPUs (AMD EPYC, AMD EPYC 9755, Intel Xeon, Intel Xeon 6975P-C).", "search for the step's paths with the learned potential PET-MAD and D3(BJ) (163 atoms): 8,636 s on 16 vCPUs (AMD EPYC).", "r²SCAN+rVV10 relaxation of a molecule in our DFT code, with the learned potential PET-MAD choosing the steps (5 atoms): 15 s on 8 vCPUs (AMD EPYC).", "r²SCAN+rVV10 single point of a molecule in our DFT code, with a search for lower electronic states (5 atoms): 18 s on 8 vCPUs (AMD EPYC).", "r²SCAN+rVV10 search for saddles and their ends in our DFT code, with the learned potential PET-MAD choosing the steps (163 atoms): 12,970 s on 16 vCPUs (Intel Xeon).", "search for the lowest product with the learned potential PET-MAD and D3(BJ) (163 atoms): 462 s on 16 vCPUs (AMD EPYC).", "rev-vdW-DF2 single point in our DFT code, with a search for lower electronic states, 2 runs (158 to 163 atoms): 526 to 657 s each on 16 vCPUs (AMD EPYC, Intel Xeon).", "RPBE single point in our DFT code, with a search for lower electronic states, 2 runs (158 to 163 atoms): 321 to 499 s each on 16 vCPUs (AMD EPYC, Intel Xeon).", "HSE06-D3(BJ) single point in our DFT code, with a search for lower electronic states, 2 runs (158 to 163 atoms): 40 to 49 s each on one H100.", "ωB97M-V single point in our DFT code, with a search for lower electronic states (163 atoms): 128 s on one H100.", "rev-vdW-DF2 single point of a molecule in our DFT code, with a search for lower electronic states (5 atoms): 12 s on 8 vCPUs (AMD EPYC).", "RPBE single point of a molecule in our DFT code, with a search for lower electronic states (5 atoms): 7 s on 8 vCPUs (AMD EPYC).", "HSE06-D3(BJ) single point of a molecule in our DFT code, with a search for lower electronic states (5 atoms): 16 s on 8 vCPUs (AMD EPYC).", "rev-vdW-DF2 single points on 3 structures in our DFT code, with a search for lower electronic states (163 atoms): 758 s on 16 vCPUs (AMD EPYC).", "RPBE single points on 3 structures in our DFT code, with a search for lower electronic states (163 atoms): 760 s on 16 vCPUs (Intel Xeon).", "HSE06-D3(BJ) single points on 3 structures in our DFT code, with a search for lower electronic states (163 atoms): 140 s on one H100.", "r²SCAN+rVV10 force constants by finite differences in our DFT code, 4 runs (158 to 163 atoms): 1,089 to 2,818 s each on 16 vCPUs (AMD EPYC, Intel Xeon).", "r²SCAN+rVV10 force constants by finite differences in our DFT code (5 atoms): 65 s on 8 vCPUs (AMD EPYC).", "single points of a molecule or a capped cluster in HSE06-D3(BJ), ωB97M-V, r²SCAN+rVV10, in a triple-zeta basis, in our DFT code, 2 runs (5 to 21 atoms): 5 to 44 s each on 8 vCPUs (AMD EPYC, AMD EPYC 9755).", "single points of a molecule or a capped cluster in HSE06-D3(BJ), ωB97M-V, r²SCAN+rVV10, in a triple-zeta basis, in our DFT code, 3 runs (26 atoms): 46 to 49 s each on 16 vCPUs (AMD EPYC)."]}